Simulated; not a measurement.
{"material": "amorphous Hf₅₁Al₂₀Y₁₅La₁₄ oxide", "nominal_atomic_percent": {"Al": 7.26, "Hf": 18.51, "La": 5.08, "O": 63.7, "Y": 5.44}, "how_its_cells_were_made": "The learned potential PET-MAD-S 1.6 cooled 6 melts of about 101 atoms (starting temperature 4100 to 4500 K) at 90 to 99 K/ps, with its pressure corrected to DFT's, to 45% of their starting temperature, and then to 300 K in a few ps. VASP, in r²SCAN+rVV10 without spin, then relaxed each glass's atoms and volume at 0 K. Springs kept the hot anions from pairing. So fast a quench leaves more disorder than a real glass has, and the composition may really crystallise or unmix.", "cell": "Number 5 of 6. One cell's values scatter about the glass's.", "atoms_in_the_cell": {"Al": 8, "Hf": 19, "La": 5, "O": 65, "Y": 5}, "structure": {"method": "A learned potential's quench, last relaxed in r²SCAN+rVV10 by our DFT code.", "cubic_cell_side_angstrom": 10.875, "positions_angstrom": {"Al": [[7.66, 7.38, 4.27], [2.2, 7.93, 4.8], [1.75, 6.77, 8.02], [2.58, 4.51, 10.63], [3.27, 2.32, 4.05], [2.27, 0.77, 6.93], [2.71, 4.97, 4.31], [4.75, 7.45, 3.63]], "Hf": [[6.84, 9.0, 7.38], [7.39, 7.01, 10.2], [3.61, 9.07, 7.12], [6.63, 9.32, 1.46], [0.76, 3.35, 2.46], [0.12, 2.79, 5.83], [9.91, 0.78, 1.57], [10.04, 8.51, 1.74], [1.19, 9.74, 9.86], [0.2, 6.11, 10.75], [9.57, 0.33, 7.53], [5.85, 4.11, 9.84], [6.49, 1.44, 2.32], [1.17, 0.01, 4.26], [3.35, 9.97, 2.22], [7.48, 1.37, 9.86], [2.85, 3.88, 7.47], [10.35, 8.34, 6.89], [0.45, 2.41, 9.46]], "La": [[3.72, 7.46, 10.66], [9.17, 5.15, 7.93], [5.41, 5.82, 6.58], [3.9, 1.08, 9.92], [5.78, 1.71, 6.47]], "O": [[4.44, 5.72, 3.86], [2.49, 8.21, 8.79], [6.79, 5.65, 8.74], [10.37, 10.19, 0.36], [1.72, 6.43, 4.11], [10.44, 6.58, 1.85], [9.29, 1.59, 5.99], [8.28, 8.28, 0.84], [6.42, 0.08, 0.17], [1.47, 0.81, 10.16], [0.96, 4.11, 4.44], [7.06, 3.44, 2.51], [5.86, 8.2, 10.83], [1.96, 9.15, 3.52], [0.63, 1.31, 7.51], [2.81, 5.85, 6.94], [2.73, 10.53, 8.3], [3.48, 3.77, 5.47], [5.11, 7.9, 7.94], [2.04, 5.83, 9.6], [3.96, 8.04, 2.16], [9.58, 6.8, 6.06], [8.07, 8.01, 8.6], [0.78, 3.76, 7.52], [5.25, 10.27, 6.91], [4.97, 2.25, 3.62], [10.56, 4.21, 9.89], [6.37, 8.02, 3.18], [1.47, 8.02, 6.43], [0.14, 2.29, 0.83], [8.27, 1.82, 0.95], [9.63, 4.22, 5.76], [5.22, 10.57, 2.45], [3.95, 8.02, 5.15], [9.1, 6.05, 10.44], [9.84, 4.1, 2.72], [9.11, 8.23, 3.68], [5.35, 2.6, 0.65], [2.85, 3.69, 2.92], [7.57, 0.15, 8.18], [7.77, 3.42, 9.81], [10.73, 1.66, 3.51], [8.04, 10.6, 2.3], [8.61, 9.58, 6.43], [7.31, 1.29, 4.24], [3.54, 1.92, 7.4], [10.64, 9.68, 8.45], [2.66, 10.37, 5.74], [10.59, 10.18, 2.9], [2.48, 3.11, 9.61], [0.85, 8.06, 0.21], [4.15, 5.02, 0.23], [5.82, 2.1, 8.92], [4.53, 4.42, 8.36], [3.07, 9.86, 0.27], [9.51, 1.48, 9.22], [1.91, 1.76, 5.27], [1.37, 4.75, 1.01], [7.93, 5.7, 4.03], [6.69, 3.81, 6.24], [6.65, 5.35, 0.53], [0.01, 6.85, 8.4], [10.79, 10.19, 5.69], [2.61, 0.89, 2.96], [6.82, 7.71, 5.81]], "Y": [[8.85, 10.55, 4.42], [8.52, 4.16, 0.91], [10.26, 5.88, 4.11], [5.09, 4.29, 2.17], [7.97, 3.53, 4.51]]}}, "density": {"method": "The volume that VASP's r²SCAN+rVV10 gave after the learned potential's quench.", "known_error": "It was 4% from the measured density (root mean square) in 45 oxide glasses and dense films.", "g_per_cm3": 7.47}, "thermal_conductivity": {"method": "Calculated by the harmonic theory of Allen and Feldman, in r²SCAN+rVV10 without spin, by our plane-wave PAW DFT code. That relaxed the cell's atoms again at its volume, to 0.003 eV/Å, and found its force constants by perturbation theory, at 500 eV and Γ. They were interpolated to 4×4×4 wavevectors, with the long-ranged forces of the Born charges. A mode's diffusivity sums its couplings to the others by the heat flux, and we gave that sum's delta function a Gaussian's standard deviation of 1.1 meV, which is four spacings of the lower half of the modes. The modes have Bose–Einstein statistics, and the structure is frozen at every temperature. Anharmonicity, the long free paths of sound waves, any electrons' heat and a film's interfaces are left out.", "known_error": "It usually reads low, and it failed its check on films. For about 55 bulk oxide glasses at room temperature, it gave a median 0.8 of the measured value, and 0.65 to 1.1 for eight in ten. About a quarter of those were measured as diffusivities, which we multiplied by our own heat capacities. For 19 oxide and nitride films the median was 0.8 too, but that range was 0.5 to 1.6, and it predicted the changes between one laboratory's films no better than assuming none. In–Zn and In–Ga–Zn oxides read 0.45 to 0.75, and no oxide of Hf or Zr could be checked. Other temperatures are nearly unchecked, and the cold values can be much lower still, as Si₃N₄'s was at 100 K.", "at_300_k_w_per_m_k": 0.844, "along_x_y_and_z_at_300_k_w_per_m_k": [0.835, 0.936, 0.761], "by_temperature_w_per_m_k": {"100 K": 0.403, "150 K": 0.567, "200 K": 0.691, "250 K": 0.78, "300 K": 0.844, "400 K": 0.924, "500 K": 0.968, "600 K": 0.994}}, "dielectric_response": {"method": "Perturbation theory in r²SCAN+rVV10 by our DFT code, on a shifted 2×2×2 mesh, with the ions' part from the harmonic modes at Γ. One soft mode can dominate that part in a cell.", "known_error": "These weren't themselves checked against measurements. In 356 oxide cells both constants were a median 2% above those of a method in VASP, whose static constant erred by about 25% against measured oxides. That one was 1.6 to 1.8 times too high for five of nine films with much La or Zr, and only 0.4 to 0.6 of the four highest measured constants, those of Nb₂O₅, SrTa₂O₆, LaLuO₃ and a bismuth borate.", "electronic_dielectric_constant": 4.07, "static_dielectric_constant": 19.3, "mean_born_charges_e": {"Al": 2.9, "Hf": 4.83, "La": 4.23, "O": -2.39, "Y": 3.82}}, "run_times": ["r²SCAN+rVV10 relaxation, perturbation theory with a field and Allen–Feldman sums in our DFT code (102 atoms): 478 s on 16 vCPUs (AMD EPYC)."]}